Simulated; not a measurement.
{"formula": "MnSnI4", "space_group": "C2/m", "property": "one free layer's structure and bands, and the energy to peel it off the crystal", "method": {"name": "r²SCAN+U+rVV10 (U = 1.7 eV on Mn), with HSE06 for the gap that is marked so", "program": "dft", "known_error": "Layers with moments or a Hubbard U are all but untested against measurement, and in our tests of r²SCAN+rVV10 on others its exfoliation energies lay within the wide scatter of measurements for three crystals and 35% under the one measurement for a fourth, the gaps of 11 monolayers were on average a fifth narrower than tunnelling spectra give on a substrate (which itself narrows them), and the ionisation energies of three dichalcogenides were within 0.15 eV of the usual values on a substrate, so that with the narrow gaps their affinities came out 0.4 to 0.6 eV too large, while wide-gap BN's ionisation energy was 1.5 eV too small. Those tests were all without HSE06."}, "notes": ["The gap is called direct or indirect in the zone of the layer's magnetic cell.", "X lies along the layer's a, and Y along its b.", "The layer's gap and levels depend on the Hubbard U, and on the program: in our tests on three such layers, two programs' gaps differed by 0.03 to 0.5 eV.", "The layer's other figures leave out spin–orbit coupling.", "The free layer keeps the order of spins that it has within the crystal, and no other was tried.", "The shortest contact between the crystal's layers is I–I.", "The layer was relaxed with about 14 Å of vacuum between its images, keeping its symmetry, and wasn't tested for distortions or unstable vibrations. Its cell is converged to about 0.3% by its stress, with any steps made between relaxations in fixed cells.", "The space group and the ground state are the bulk crystal's, as are the sizes of the errors in the later notes, though their warnings about the method hold for the layer too.", "The remaining notes are on the crystal's structure and ground state.", "In our tests on five chlorides and bromides, the gap in r²SCAN with a U was up to 1.5 eV too narrow.", "With spin–orbit coupling a gap in r²SCAN+U+rVV10 is usually too narrow, so it needn't be nearer the real one than the gap without.", "r²SCAN+U+rVV10 can choose the wrong magnetic order, or give one to a crystal that really has none."], "caution": "Some of these results are doubtful; see the notes after them.", "structure": {"free_layer": {"layer_group_in_its_standard_setting": "p2/m11", "cell": {"a": 4.283, "b": 15.253, "gamma": 90.0}, "columns": ["element", "x", "y", "height_Å", "moment_within_its_sphere_μB"], "atoms": [["Mn", 0.0, 0.0, 0.0, -4.64], ["Mn", 0.0, 0.5, 0.0, 4.64], ["Sn", 0.5, 0.25, 0.0, 0.0], ["Sn", 0.5, 0.75, 0.0, 0.0], ["I", 0.0, 0.1527, -1.788, -0.02], ["I", 0.0, 0.6527, -1.788, 0.02], ["I", 0.5, 0.4251, -1.685, 0.03], ["I", 0.5, 0.9251, -1.685, -0.03], ["I", 0.5, 0.0749, 1.685, -0.03], ["I", 0.5, 0.5749, 1.685, 0.03], ["I", 0.0, 0.3473, 1.788, 0.02], ["I", 0.0, 0.8473, 1.788, -0.02]], "relaxed_in": "r²SCAN+U+rVV10 (U = 1.7 eV on Mn)"}, "bulk_crystal": {"cell": {"a": 15.634, "b": 4.283, "c": 7.627, "beta": 117.96}, "sites": [["Mn", "2a", 0, 0, 0], ["Sn", "2d", 0, 0.5, 0.5], ["I", "4i", 0.1283, 0, 0.8179], ["I", "4i", 0.3772, 0, 0.7316]], "relaxed_in": "r²SCAN+U+rVV10 (U = 1.7 eV on Mn)", "starting_structure": "a calculated one, made by putting other elements into a structure from the Materials Project or the Crystallography Open Database and relaxing it with the learned potential PET-OMat"}}, "values": {"exfoliation_energy_meV_per_Å2": 12.0, "exfoliation_energy_meV_per_atom": 65, "exfoliation_energy_from_a_better_stacking_meV_per_Å2": 12.2, "layer_band_gap_eV": 2.53, "layer_gap_is_direct": null, "layer_least_direct_gap_eV": 2.54, "layer_least_direct_gap_at": "Γ", "layer_band_gap_hse06_eV": 2.89, "layer_band_gap_with_spin_orbit_eV": 2.4, "layer_ionisation_energy_eV": 5.75, "layer_electron_affinity_eV": 3.22, "layer_magnetic_order": "antiferromagnetic", "layer_thickness_between_outermost_nuclei_Å": 3.58, "layer_strain_when_freed_percent": 0.0, "layer_spacing_in_the_crystal_Å": 6.9, "shortest_contact_between_layers_Å": 4.11}, "ground_state": {"method": "r²SCAN+U+rVV10", "program": "dft", "energy_above_hull_meV_per_atom": 16, "magnetic_order": "antiferromagnetic"}, "notes_on_the_results": {"notes": ["By an estimate from runs of rigid layers, the crystal would gain 0.2 meV/Å² by sliding its layers to another stacking.", "The layer's gap comes out indirect, with its valence top at a point 0.1 of the way from Γ to X and its conduction bottom at Γ, but by under 0.1 eV, too little for the method to settle.", "In HSE06, by the DFT code, at the same positions and without spin–orbit coupling, the layer's gap is 2.89 eV. The crystal's gap in HSE06 is 2.64 eV.", "In the DFT code's r²SCAN+U+rVV10, the layer's gap is 2.40 eV with spin–orbit coupling and 2.53 eV without. The run with the coupling was started with the spins along the layer's normal.", "The cell given is the layer's magnetic one, with 2 times the area of its chemical cell."]}, "run_times": {"this_property": ["r²SCAN+U+rVV10 single point, 9 runs (12 atoms, spin-polarised): from 9 s to 21 s (both of those: 48 k-points) on 16 vCPUs, summing to 2.0 min.", "r²SCAN+U+rVV10 relaxation in a fixed cell, 3 runs (12 atoms, 12 k-points, spin-polarised, cell with vacuum, 4 steps): 20 to 33 s each on 16 vCPUs, summing to 80 s.", "r²SCAN+U+rVV10 single point with band energies, 5 runs (12 atoms, spin-polarised, cell with vacuum): from 19 s (6 k-points, bands at 14 k-points) to 54 s (12 k-points, bands at 28 k-points) on 16 vCPUs, summing to 2.9 min.", "HSE06 single point with band energies (12 atoms, 4 k-points, bands at 4 k-points, spin-polarised, cell with vacuum): 51 s on 32 vCPUs (Intel Xeon).", "HSE06 single point with band energies (12 atoms, 24 k-points, bands at 2 k-points, spin-polarised): 33 s on 16 vCPUs (AMD EPYC).", "PBEsol+U single point, 2 runs (12 atoms, spin-polarised): 16 s (4 k-points, cell with vacuum) and 18 s (12 k-points) on 4 vCPUs (Intel Xeon).", "HSE06 single point (12 atoms, 4 k-points, spin-polarised, cell with vacuum): 38 s on 32 vCPUs (Intel Xeon).", "HSE06 single point (12 atoms, 24 k-points, spin-polarised): 22 s on 16 vCPUs (AMD EPYC).", "r²SCAN+U+rVV10+SOC single point with band energies, 2 runs (12 atoms, 6 k-points, cell with vacuum): 36 s (with a search for the band edges over many further k-points) and 78 s (bands at 14 k-points) on 16 vCPUs.", "Together these used 3.3 vCPU-hours."]}}